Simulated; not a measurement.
{"material": "amorphous Hf₈₀Al₂₀ oxide", "nominal_atomic_percent": {"Al": 6.9, "Hf": 27.59, "O": 65.52}, "how_its_cells_were_made": "The learned potential PET-MAD-S 1.6 cooled 6 melts of about 100 atoms (starting temperature 4100 to 4400 K) at 90 to 98 K/ps, with its pressure corrected to DFT's, to 45% of their starting temperature, and then to 300 K in a few ps. VASP, in r²SCAN+rVV10 without spin, then relaxed each glass's atoms and volume at 0 K. Springs kept the hot anions from pairing. So fast a quench leaves more disorder than a real glass has, and the composition may really crystallise or unmix.", "cell": "Number 5 of 6. One cell's values scatter about the glass's.", "atoms_in_the_cell": {"Al": 6, "Hf": 28, "O": 65}, "structure": {"method": "A learned potential's quench, last relaxed in r²SCAN+rVV10 by our DFT code.", "cubic_cell_side_angstrom": 10.735, "positions_angstrom": {"Al": [[5.01, 1.33, 6.98], [5.22, 8.71, 10.35], [8.32, 6.83, 3.53], [7.27, 8.86, 5.85], [5.39, 2.19, 4.37], [10.63, 5.64, 5.02]], "Hf": [[4.79, 7.12, 7.4], [3.91, 8.38, 4.75], [8.4, 3.39, 4.02], [2.63, 0.88, 4.3], [6.42, 9.06, 2.69], [10.38, 1.39, 9.21], [9.42, 10.52, 4.34], [3.66, 0.91, 9.41], [1.41, 6.58, 7.23], [7.93, 2.25, 7.09], [3.11, 4.58, 4.86], [3.95, 6.81, 2.04], [4.16, 0.07, 1.59], [0.45, 2.54, 5.67], [0.73, 7.55, 2.52], [1.12, 9.16, 10.31], [10.35, 4.22, 1.01], [7.34, 10.46, 9.25], [0.38, 0.73, 2.04], [7.67, 1.58, 1.5], [9.6, 8.93, 7.79], [2.95, 3.23, 1.68], [9.61, 4.89, 8.63], [2.02, 9.82, 6.98], [2.89, 6.28, 10.0], [8.75, 7.61, 10.66], [6.37, 5.47, 5.32], [2.39, 3.6, 8.49]], "O": [[1.77, 1.79, 9.13], [6.32, 0.1, 1.67], [4.36, 6.25, 5.43], [9.3, 7.08, 8.7], [6.39, 1.7, 5.83], [9.03, 0.57, 2.43], [5.31, 10.45, 10.02], [0.51, 8.31, 6.74], [3.42, 4.91, 2.76], [4.09, 1.45, 5.47], [7.46, 9.12, 7.66], [1.62, 5.98, 5.18], [1.02, 5.25, 8.84], [4.1, 2.53, 8.16], [2.14, 2.94, 4.13], [10.03, 6.85, 3.89], [9.2, 9.4, 9.76], [3.97, 1.86, 0.48], [2.83, 10.17, 10.61], [0.6, 10.17, 8.49], [10.55, 8.1, 0.77], [9.09, 1.73, 5.26], [8.96, 0.56, 7.96], [6.4, 1.17, 8.17], [4.16, 1.83, 2.95], [2.68, 4.23, 10.59], [0.61, 5.61, 1.97], [6.35, 6.0, 7.2], [5.37, 7.41, 3.37], [4.54, 6.05, 0.37], [7.66, 3.96, 5.78], [10.69, 9.47, 3.11], [4.59, 9.96, 3.52], [2.58, 7.64, 3.34], [8.04, 3.75, 8.39], [2.27, 0.16, 2.34], [4.34, 7.78, 9.23], [9.12, 9.34, 5.86], [7.52, 7.26, 5.04], [5.04, 3.9, 4.82], [1.03, 2.65, 1.59], [1.68, 7.77, 9.0], [10.3, 4.03, 4.45], [1.99, 3.78, 6.53], [10.29, 5.65, 6.74], [3.02, 7.99, 6.67], [3.34, 5.65, 8.03], [2.28, 7.5, 0.83], [10.35, 3.29, 9.97], [8.93, 3.21, 1.94], [7.65, 5.22, 3.53], [9.21, 5.55, 10.69], [8.29, 1.21, 10.39], [3.8, 10.66, 7.65], [0.41, 1.1, 4.06], [6.8, 2.36, 3.23], [7.96, 7.79, 2.09], [7.39, 9.85, 4.24], [0.22, 0.26, 0.14], [1.51, 0.95, 6.27], [10.29, 2.77, 7.48], [4.73, 8.74, 1.29], [5.48, 8.63, 6.06], [2.42, 9.74, 5.01], [6.94, 8.49, 10.36]]}}, "density": {"method": "The volume that VASP's r²SCAN+rVV10 gave after the learned potential's quench.", "known_error": "It was 4% from the measured density (root mean square) in 45 oxide glasses and dense films.", "g_per_cm3": 8.32}, "thermal_conductivity": {"method": "Calculated by the harmonic theory of Allen and Feldman, in r²SCAN+rVV10 without spin, by our plane-wave PAW DFT code. That relaxed the cell's atoms again at its volume, to 0.003 eV/Å, and found its force constants by perturbation theory, at 500 eV and Γ. They were interpolated to 4×4×4 wavevectors, with the long-ranged forces of the Born charges. A mode's diffusivity sums its couplings to the others by the heat flux, and we gave that sum's delta function a Gaussian's standard deviation of 1.2 meV, which is four spacings of the lower half of the modes. The modes have Bose–Einstein statistics, and the structure is frozen at every temperature. Anharmonicity, the long free paths of sound waves, any electrons' heat and a film's interfaces are left out.", "known_error": "It usually reads low, and it failed its check on films. For about 55 bulk oxide glasses at room temperature, it gave a median 0.8 of the measured value, and 0.65 to 1.1 for eight in ten. About a quarter of those were measured as diffusivities, which we multiplied by our own heat capacities. For 19 oxide and nitride films the median was 0.8 too, but that range was 0.5 to 1.6, and it predicted the changes between one laboratory's films no better than assuming none. In–Zn and In–Ga–Zn oxides read 0.45 to 0.75, and no oxide of Hf or Zr could be checked. Other temperatures are nearly unchecked, and the cold values can be much lower still, as Si₃N₄'s was at 100 K.", "at_300_k_w_per_m_k": 0.811, "along_x_y_and_z_at_300_k_w_per_m_k": [0.774, 0.804, 0.854], "by_temperature_w_per_m_k": {"100 K": 0.371, "150 K": 0.526, "200 K": 0.65, "250 K": 0.743, "300 K": 0.811, "400 K": 0.898, "500 K": 0.947, "600 K": 0.977}}, "dielectric_response": {"method": "Perturbation theory in r²SCAN+rVV10 by our DFT code, on a shifted 2×2×2 mesh, with the ions' part from the harmonic modes at Γ. One soft mode can dominate that part in a cell.", "known_error": "These weren't themselves checked against measurements. In 356 oxide cells both constants were a median 2% above those of a method in VASP, whose static constant erred by about 25% against measured oxides. That one was 1.6 to 1.8 times too high for five of nine films with much La or Zr, and only 0.4 to 0.6 of the four highest measured constants, those of Nb₂O₅, SrTa₂O₆, LaLuO₃ and a bismuth borate.", "electronic_dielectric_constant": 4.02, "static_dielectric_constant": 17.7, "mean_born_charges_e": {"Al": 3.02, "Hf": 4.91, "O": -2.39}}, "run_times": ["r²SCAN+rVV10 relaxation, perturbation theory with a field and Allen–Feldman sums in our DFT code (99 atoms): 704 s on 16 vCPUs (AMD EPYC)."]}